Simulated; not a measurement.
{"material": "amorphous Si₅₇B₄₃ oxide", "family": "silicate glasses and oxynitrides", "design": {"base": "B", "second": "Si", "second_percent": 57, "third": null, "third_percent": 0, "fourth": null, "fourth_percent": 0, "nitrogen": 0}, "nominal_atomic_percent": {"B": 15.44, "O": 64.09, "Si": 20.47}, "method": "One cell of this glass, which learned potentials quenched from the melt and DFT then relaxed. One cell's values scatter about the glass's. Springs kept the hot anions from pairing. So fast a quench leaves more disorder than a real glass has, and the composition may really crystallise or unmix. VASP then calculated the cells in r²SCAN+rVV10 at one k-point, without spin. A cell counts as relaxed if no force is over 0.15 eV/Å. A learned potential proposes how the ions follow a strain or a field, and directions in which it slides are pinned. That can leave one cell's modulus a fifth too high. The moduli are Voigt's averages, an upper bound. Neighbours are counted within 1.32 times the cation's usual distance to its three nearest anions, and their means are over the cations. The mean bond length averages each kind of bond's median. The formation energy is from the elements' crystals and molecules, whose runs had their own cutoff and k-meshes, with no correction. The electrons' responses are plain r²SCAN's. The spectrum is of independent electrons on a finer mesh, with the empty bands raised by HSE06's shift. Tauc's line is fitted where α is 30,000 to 200,000 per cm, and no gap is given where it ends well below the cells' lowest transitions. The index is at 633 nm, from ε∞ in a finite field, with that spectrum's dispersion.", "check_against_measurements": {"summary": "Against measurements on dense films and bulk glasses of oxides and oxynitrides, this method's mean error, and its root-mean-square error in a change, were: density 1% low and 5% (45 cases); Young's modulus 18% low and 21% (29 cases); index 1% high and 3% (34 cases); dielectric constant κ 3% low and 37% (76 cases); Tauc gap 13% low and 23% (31 cases, and 1 with no value). Over amorphous materials of all sorts, they were 1% high and 2% for 50 bond lengths, and 1% high and 13% for 53 coordination numbers. No formation energy or thermal conductivity was compared.", "properties": {"density": {"bar": "met", "least_change_taken_as_resolved": "12%"}, "Young's modulus": {"bar": "missed, with an error in a change of 21% (23% among films), against a bar of 11% and 64% for predicting no change", "least_change_taken_as_resolved": "26%"}, "refractive index": {"bar": "missed, with an error in a change of 4.1% among films, against a bar of 3.5% and 19% for predicting no change", "least_change_taken_as_resolved": "7%"}, "dielectric constant κ": {"bar": "missed, with an error in a change of 37% (45% among films), against a bar of 15% and 90% for predicting no change", "least_change_taken_as_resolved": "57%"}, "Tauc gap": {"bar": "missed, with an error in a change of 23%, against a bar of 9% and 39% for predicting no change", "least_change_taken_as_resolved": "26%"}, "mean bond length": {"bar": "missed, with an error in a change of 2.7% among films, against a bar of 2% and 22% for predicting no change", "least_change_taken_as_resolved": "4%"}, "mean coordination number": {"bar": "missed, with an error in a change of 13% (15% among films), against a bar of 10% and 69% for predicting no change", "least_change_taken_as_resolved": "17%"}}}, "atoms_in_the_cell": {"B": 16, "O": 66, "Si": 21}, "density_g_per_cm3": 2.06, "youngs_modulus_gpa": 45.417, "mean_coordination": 3.541, "mean_bond_length_angstrom": 1.53, "formation_energy_ev_per_atom": -2.781, "static_dielectric_constant": 3.585, "refractive_index": 1.459, "tauc_gap_ev": 8.145, "bulk_modulus_gpa": 31.264, "shear_modulus_gpa": 18.053, "electronic_dielectric_constant": 2.108, "hse06_gap_between_levels_at_gamma_ev": 7.403, "failures": [], "structure_from_the_learned_potential": {"cubic_cell_side_angstrom": 11.338, "positions_angstrom": {"B": [[5.005, 8.865, 4.322], [10.162, 5.723, 9.579], [4.517, 4.578, 6.839], [5.66, 10.275, 6.391], [10.437, 1.176, 3.141], [6.798, 5.791, 6.905], [2.492, 8.973, 3.718], [5.828, 7.185, 2.408], [9.528, 7.133, 4.144], [9.169, 0.053, 9.375], [2.406, 5.791, 4.569], [3.809, 7.401, 9.912], [2.146, 0.456, 4.773], [6.359, 4.1, 10.443], [1.057, 9.726, 5.59], [4.743, 2.408, 9.602]], "O": [[8.108, 1.148, 6.045], [3.714, 5.39, 7.568], [9.424, 10.316, 10.188], [1.123, 10.84, 1.261], [6.799, 10.518, 7.127], [0.315, 1.532, 2.657], [9.653, 6.569, 1.14], [7.514, 1.559, 3.528], [6.888, 10.151, 10.557], [10.757, 4.529, 9.915], [0.142, 9.335, 6.534], [5.379, 3.627, 9.608], [5.667, 8.129, 3.379], [6.938, 11.208, 1.642], [4.502, 10.914, 6.766], [10.664, 6.911, 10.102], [10.042, 1.764, 4.312], [2.393, 8.758, 2.373], [9.213, 8.166, 7.597], [3.932, 6.34, 10.75], [2.512, 1.739, 5.025], [6.414, 1.344, 10.923], [2.722, 1.713, 1.514], [10.135, 7.538, 5.282], [2.725, 1.413, 7.587], [10.394, 4.686, 6.159], [9.304, 5.785, 3.98], [1.131, 6.018, 7.284], [9.061, 10.0, 5.76], [3.542, 6.222, 4.476], [1.971, 4.92, 9.499], [6.8, 6.702, 7.939], [8.553, 8.926, 0.871], [1.363, 3.48, 6.664], [9.086, 5.779, 8.768], [4.59, 8.517, 10.051], [5.817, 4.912, 6.585], [6.09, 5.013, 0.064], [8.289, 3.553, 5.021], [9.137, 8.043, 3.229], [7.963, 5.81, 6.185], [7.084, 6.974, 1.887], [9.575, 0.317, 2.482], [3.683, 9.141, 4.352], [0.793, 5.715, 0.497], [3.698, 2.182, 10.467], [1.596, 10.985, 5.723], [4.618, 10.763, 0.222], [5.781, 9.425, 5.324], [1.36, 8.923, 4.52], [4.03, 3.401, 6.329], [2.281, 0.015, 3.483], [8.894, 1.293, 9.879], [2.452, 9.267, 11.116], [9.192, 11.209, 8.038], [2.85, 7.355, 8.922], [8.009, 7.96, 9.85], [0.271, 8.329, 0.851], [1.205, 5.301, 4.749], [1.382, 3.213, 11.297], [5.039, 1.494, 8.625], [4.806, 6.424, 1.899], [3.703, 4.178, 0.908], [3.434, 10.76, 9.171], [7.629, 3.582, 10.358], [8.378, 2.051, 1.055]], "Si": [[8.484, 1.997, 4.748], [11.036, 6.912, 0.36], [8.256, 9.303, 10.681], [8.284, 7.176, 8.478], [0.638, 4.86, 6.25], [2.397, 5.923, 8.315], [3.943, 0.442, 8.035], [1.543, 9.288, 1.101], [6.171, 11.194, 0.204], [0.884, 4.591, 10.644], [3.791, 9.871, 10.46], [2.655, 2.532, 6.428], [9.978, 8.769, 6.31], [8.274, 11.042, 6.728], [8.563, 7.598, 1.781], [4.624, 5.49, 0.591], [1.627, 0.728, 2.175], [2.912, 2.852, 0.379], [8.079, 0.901, 2.169], [9.013, 4.935, 5.338], [7.89, 2.08, 10.856]]}}, "structure_relaxed_by_dft": {"cubic_cell_side_angstrom": 11.359, "positions_angstrom": {"B": [[5.028, 8.856, 4.341], [10.186, 5.734, 9.585], [4.519, 4.599, 6.859], [5.668, 10.289, 6.408], [10.457, 1.184, 3.145], [6.808, 5.803, 6.92], [2.501, 8.98, 3.727], [5.853, 7.165, 2.435], [9.547, 7.142, 4.153], [9.188, 0.054, 9.395], [2.388, 5.826, 4.584], [3.807, 7.414, 9.952], [2.148, 0.459, 4.787], [6.365, 4.113, 10.44], [1.059, 9.74, 5.612], [4.752, 2.41, 9.611]], "O": [[8.106, 1.129, 6.043], [3.718, 5.437, 7.566], [9.445, 10.33, 10.204], [1.124, 10.861, 1.273], [6.805, 10.528, 7.151], [0.328, 1.531, 2.681], [9.679, 6.59, 1.122], [7.537, 1.577, 3.523], [6.914, 10.182, 10.565], [10.791, 4.54, 9.911], [0.136, 9.347, 6.552], [5.378, 3.636, 9.613], [5.698, 8.07, 3.444], [6.961, 11.249, 1.623], [4.512, 10.938, 6.776], [10.692, 6.925, 10.104], [10.051, 1.759, 4.322], [2.367, 8.772, 2.382], [9.223, 8.181, 7.612], [3.921, 6.36, 10.8], [2.512, 1.745, 5.048], [6.426, 1.359, 10.922], [2.724, 1.711, 1.511], [10.146, 7.557, 5.294], [2.727, 1.412, 7.609], [10.408, 4.71, 6.185], [9.319, 5.789, 3.998], [1.129, 6.032, 7.309], [9.072, 10.013, 5.776], [3.517, 6.273, 4.483], [1.991, 4.917, 9.503], [6.815, 6.712, 7.957], [8.565, 8.945, 0.871], [1.353, 3.487, 6.679], [9.101, 5.793, 8.782], [4.602, 8.527, 10.082], [5.822, 4.924, 6.602], [6.094, 5.029, 0.04], [8.316, 3.551, 5.056], [9.169, 8.046, 3.222], [7.972, 5.822, 6.196], [7.107, 6.989, 1.888], [9.594, 0.34, 2.464], [3.709, 9.153, 4.326], [0.798, 5.728, 0.472], [3.715, 2.178, 10.487], [1.582, 11.01, 5.735], [4.643, 10.785, 0.212], [5.79, 9.433, 5.346], [1.387, 8.928, 4.556], [4.015, 3.415, 6.377], [2.291, 0.019, 3.496], [8.918, 1.293, 9.91], [2.472, 9.3, 11.149], [9.189, 11.231, 8.055], [2.84, 7.371, 8.964], [8.027, 7.974, 9.874], [0.279, 8.347, 0.824], [1.198, 5.318, 4.776], [1.394, 3.218, 11.303], [5.047, 1.491, 8.635], [4.831, 6.407, 1.918], [3.716, 4.173, 0.904], [3.46, 10.772, 9.186], [7.636, 3.592, 10.351], [8.382, 2.079, 1.046]], "Si": [[8.495, 1.996, 4.761], [11.062, 6.93, 0.34], [8.277, 9.323, 10.699], [8.298, 7.193, 8.498], [0.631, 4.873, 6.276], [2.404, 5.944, 8.333], [3.95, 0.438, 8.047], [1.543, 9.31, 1.099], [6.193, 11.23, 0.185], [0.898, 4.596, 10.647], [3.81, 9.888, 10.48], [2.648, 2.535, 6.454], [9.993, 8.784, 6.327], [8.28, 11.053, 6.745], [8.586, 7.611, 1.773], [4.633, 5.493, 0.596], [1.636, 0.729, 2.185], [2.922, 2.848, 0.373], [8.098, 0.923, 2.158], [9.025, 4.945, 5.36], [7.906, 2.096, 10.861]]}}, "run_times": ["melt and quench on the learned potential PET-MAD-S 1.6, 4 runs (103 atoms): 3,128 to 8,775 s each on 4 vCPUs (AMD EPYC, Intel Xeon).", "r²SCAN+rVV10 relaxation in VASP, 6 runs (103 atoms): 243 to 1,478 s each on 16 vCPUs (AMD EPYC, Intel Xeon).", "r²SCAN response to a field in VASP, 4 runs (103 atoms): 1,068 to 1,811 s each on 16 vCPUs (AMD EPYC).", "r²SCAN response to a field in VASP (again, by damped steps, as the Born charges had missed their sum rule), 4 runs (103 atoms): 1,287 to 3,135 s each on 16 vCPUs (AMD EPYC, Intel Xeon).", "r²SCAN+rVV10 force constants in VASP, 4 runs (103 atoms): 447 to 505 s each on 16 vCPUs (AMD EPYC, Intel Xeon).", "r²SCAN+rVV10 elastic constants in VASP, 6 runs (103 atoms): 625 to 2,068 s each on 16 vCPUs (AMD EPYC).", "HSE06 levels in VASP, 4 runs (103 atoms): 98 to 170 s each on 16 vCPUs (AMD EPYC, Intel Xeon).", "r²SCAN optical spectrum in VASP, 4 runs (103 atoms): 401 to 750 s each on 16 vCPUs (AMD EPYC, Intel Xeon).", "melt and quench on the learned potential PET-MAD-S 1.6 (with VASP's single points, to correct its pressure), 2 runs (103 atoms): 4,504 to 7,052 s each on 4 vCPUs (AMD EPYC)."]}